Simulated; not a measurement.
{"formula": "ZnAu2F8", "space_group": "P2_1/c", "property": "refractive index and optical absorption", "method": {"name": "r²SCAN by independent particles, moved to HSE06's gap, without excitons, local fields, phonons or spin–orbit coupling", "program": "dft", "known_error": "In our tests on 54 crystals with direct gaps over 1.2 eV, it missed the refractive index measured below the gap by 3% on average, while Abbe numbers were about a quarter too high, and absorption near the edge was often only half the measured."}, "notes": ["If p, d or f levels of Au form a band edge, spin–orbit coupling mixes them, which can brighten a weak or forbidden transition, though not one that parity forbids, and can shrink the spread between polarisations.", "If this gap lies between the filled and the empty d levels of Au, excitations within that shell can absorb light far below it.", "The onsets share the error of HSE06's gap. In our one test on a compound with trivalent Cu, Ag or Au, the mixed-valent AgO, HSE06's gap was a few tenths of an eV narrower than the measured one, though it often overstates other metals' gaps between d levels.", "Coordinates of k are in the reciprocal axes of the conventional cell.", "The remaining notes are on the crystal's structure and ground state.", "In our tests on compounds of Rh, Ir, Pd, Pt or Au with oxygen or a halogen, the gap in r²SCAN was typically 30 to 50% narrower than HSE06's, which may itself be too wide."], "caution": "Some of these results are doubtful; see the notes after them.", "values": {"refractive_index_at_long_wavelengths": 1.71, "electronic_permittivity": 2.92, "refractive_index_at_589_nm": 1.74, "refractive_index_at_589_nm_by_polarisation": {"along b": 1.57, "at 50° from a": 1.8, "at 30° from c": 1.83}, "birefringence_at_long_wavelengths": 0.247, "birefringence_at_589_nm": 0.268, "abbe_number": 32, "onset_of_direct_absorption_at_1_per_μm_eV": 4.14, "onset_above_band_gap_eV": 0.22, "onset_of_direct_absorption_at_10_per_μm_eV": 5.46, "direct_absorption_at_589_nm_per_μm": 0, "efficiency_of_an_ideal_solar_cell_0.5_μm_thick_by_direct_absorption_percent": 0.0}, "structure": {"cell": {"a": 5.516, "b": 5.509, "c": 10.774, "beta": 109.75}, "sites": [["Zn", "2a", 0, 0, 0], ["Au", "4e", 0.3673, 0.2053, 0.3369], ["F", "4e", 0.0675, 0.0993, 0.1915], ["F", "4e", 0.1654, 0.2048, 0.4562], ["F", "4e", 0.3291, 0.6899, 0.5197], ["F", "4e", 0.4355, 0.6994, 0.2781]], "relaxed_in": "r²SCAN", "starting_structure": "a measured one from the Crystallography Open Database"}, "ground_state": {"method": "r²SCAN", "program": "dft", "energy_above_hull_meV_per_atom": 0, "magnetic_order": "none"}, "notes_on_the_results": {"notes": ["Every transition is moved up by 1.62 eV, which makes the least direct gap 4.01 eV, as in HSE06. The band gap in HSE06 is 3.92 eV, and without phonons nothing is absorbed between the two.", "The transition across r²SCAN's least direct gap, at a point near k = (0.5, 0.43, 0), is weak: its Kane energy 2|p|²/m is 0.01 eV, as a mean over polarisations. That is summed over the 2 transitions within about 0.03 eV of the lowest. The first transition at that point whose mean Kane energy is 1 eV or more lies 2.01 eV higher.", "Some polarisation reaches 1 per μm at 4.13 eV, and at 4.23 eV all of them do, a spread of 0.10 eV. The first polarisation lies along b and the last at 30° from c, 90° apart.", "Up to 11 eV, the mean ε₂, smoothed, has peaks of 2.1 at 6.2 eV, 3.4 at 6.9 eV and 2.6 at 8.1 eV.", "Spin–orbit coupling, which is left out, narrows the least direct gap by 0.09 eV, and may move the onsets by as much.", "In hindsight, the test on AgO probably shows no error of HSE06's.", "The remaining notes are on the crystal's structure and ground state.", "Learned potentials relaxed some other structures of this formula and put them higher, and DFT didn't calculate them, so one may still be lower."]}, "run_times": {"this_property": ["HSE06 single point with band energies (22 atoms, 32 k-points, bands at 1 k-point): 72 s on 16 vCPUs (AMD EPYC).", "r²SCAN single point with independent-particle optics, 2 runs (22 atoms, 60 k-points): 16 s (1 k-point for the optics, 32 empty bands) and 4.5 min (67 empty bands) on 4 vCPUs (AMD EPYC).", "Together these used 38 vCPU-minutes."]}}